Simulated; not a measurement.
{"reaction": "Co(acac)(C4H6) → Co(C4H6) + acac", "what": "Loss of acac from (acetylacetonato)(butadiene)cobalt as a radical, in the gas", "ligands": {"acac": "acetylacetonato", "C4H6": "butadiene"}, "about": "Each species is calculated as one uncharged molecule in vacuum, in its lowest form found, whatever its form in a real solid, liquid or vapour. Molecules are chosen to fill series, and some have never been made.", "series": ["Loss of acac from M(acac)(C4H6) as a radical, in the gas", "Loss of X from Co(C4H6)X as a radical, in the gas", "Loss of acac from Co(acac)Z (Z neutral) as a radical, in the gas"], "method": {"program": "The DFT code, in Gaussian basis sets, with all electrons and scalar relativity (X2C).", "structures": "Shapes, conformers and spins were searched with the learned potential OrbMol-v2. The lowest few of each spin were then relaxed in PBE0-D3(BJ), which also gave the harmonic vibrations. That used x2c-TZVPPall on C and H, and the energies' basis on other atoms.", "energies": "Single points on those structures, each with a search for lower electronic states, in x2c-TZVPPall (quadruple zeta from K on) with added diffuse functions, and with no counterpoise correction. Open shells are unrestricted, and so is a singlet where that lowers it. Each species has the spin that is lowest in ωB97M-V, which is the main method. ωB97M(2) is a double hybrid. Its second-order term can fail badly for a partly filled d shell, above all in the first row.", "CCSD(T)": "On restricted Hartree–Fock orbitals, in x2c-TZVPPall, plus MP2's change on going to x2c-QZVPPall with added diffuse functions. Hf to Hg instead have cc-pwCVTZ-PP and cc-pwCVQZ-PP, with core potentials. The valence is correlated, with any shells just under it, and the rest is frozen. It isn't extrapolated to a complete basis.", "thermal_terms": "An ideal gas at 1 bar, of rigid rotors with PBE0-D3(BJ)'s unscaled harmonic vibrations. The entropy of modes under about 100 cm⁻¹ is damped by Grimme's formula. Only one conformer counts, so entropies and free energies of floppy molecules are rough. All the methods share these terms, and the spin–orbit shift.", "charges_and_bond_orders": "Intrinsic charges and spin populations come from the DFT code's own form of intrinsic atomic orbitals, and bond orders are Wiberg–Mayer indices in similar orbitals.", "spin_orbit_coupling": "Only degenerate radicals' first-order lowering is counted, from their PBE0 orbitals, or for a free atom from the DFT code's built-in PBE atom."}, "check_against_measurements": "This reaction counts as unchecked, as the check had too few cases like it. On 30 measured transition metals' bond enthalpies (nearly all to F, Cl or methyl, and none of them to Zr or Hf), ωB97M-V is off by a mean of 18 kJ/mol (4.8%), and passes the marks that were set beforehand.", "check_of_the_search": "Of 139 random reactions that were searched again, with 2.5 times the effort and other random starts, 0 of 263 species and 2 of 32 saddles came out over 4 kJ/mol lower. The largest fall in a barrier was 41 kJ/mol (13%). The reaction enthalpies moved by a mean of 0.1 kJ/mol (0.04%). That leaves out 1 whose repeat hadn't ended.", "doubts": ["Some of these results are doubtful; see the notes after them."], "products_less_reactants": {"enthalpy_at_298_K_kJ_per_mol": {"ωB97M-V": 431.4, "PBE0-D3(BJ)": 414.7, "r²SCAN-D4": 436.9, "ωB97M(2)": 456.1, "CCSD(T)": 451.7}, "agreement": "The 5 values agree on its sign. They span 41 kJ/mol, or 10% of ωB97M-V's.", "its_parts_kJ_per_mol": {"ωB97M-V electronic energy": 445.2, "spin–orbit shift": 0.0, "PBE0-D3(BJ) zero-point energy": -15.2, "heating to 298 K": 1.4}, "PBE0-D3(BJ)_entropy_at_298_K_J_per_mol_K": 205, "ωB97M-V_Gibbs_energy_at_1_bar_kJ_per_mol": {"298 K": 370, "500 K": 327, "700 K": 285}, "D3(BJ)_dispersion's_part_of_PBE0's_value_kJ_per_mol": 13.4}, "the_broken_bond_in_PBE0-D3(BJ)": {"ligand": "acac", "binds": "by 2 of its 2 possible donor atoms", "distances_Å": {"Co–O": [1.887, 1.982]}, "sum_of_those_bonds'_orders": 0.6, "ligand's_intrinsic_charge_e": -0.65, "ligand's_Bader_charge_e": -0.72, "electronic_energy_to_part_the_unrelaxed_fragments_kJ_per_mol": 502, "their_relaxation_afterwards_kJ_per_mol": {"the rest": -16, "the ligand": -57}}, "repeat_with_ωB97M-V's_structures": {"reaction": {"enthalpy_at_298_K_kJ_per_mol": {"ωB97M-V": 432.1, "PBE0-D3(BJ)": 415.1, "r²SCAN-D4": 436.7, "ωB97M(2)": 455.7}, "change_from_the_first_kJ_per_mol": {"ωB97M-V electronic energy": 0.1, "zero-point energy": 1.2}}}, "ceilings_on_the_rate": {"method": "A rough ceiling, as no path was searched: the equilibrium constant, times the rate at which the two products would rejoin if every collision of hard spheres 5 Å across did so, and at most kT/h. A barrier to rejoining, a change of spin or the need to line up makes the real rate lower, perhaps by powers of ten. It's the forward rate alone, in the high-pressure limit, so a small molecule at a reactor's pressure can be far slower, and a surface far faster. The rates aren't checked against measurements, and an error of 10 kJ/mol changes one 8-fold at 300 °C. The methods share their entropies, whose error can be tenfold too, and isn't in the spread.", "200 °C": {"log10_of_the_rate_per_s": {"ωB97M-V": -27.0, "PBE0-D3(BJ)": -25.2, "r²SCAN-D4": -27.7, "ωB97M(2)": -29.8, "CCSD(T)": -29.3}, "spread_across_methods_in_powers_of_ten": 4.6, "in_ωB97M-V": {"set_by": "the products' parting", "ΔH_kJ_per_mol": 430, "log10_of_the_prefactor_of_exp(−ΔH/RT)_per_s": 20.5}}, "300 °C": {"log10_of_the_rate_per_s": {"ωB97M-V": -18.7, "PBE0-D3(BJ)": -17.2, "r²SCAN-D4": -19.2, "ωB97M(2)": -21.0, "CCSD(T)": -20.6}, "spread_across_methods_in_powers_of_ten": 3.8, "in_ωB97M-V": {"set_by": "the products' parting", "ΔH_kJ_per_mol": 429, "log10_of_the_prefactor_of_exp(−ΔH/RT)_per_s": 20.4}}, "400 °C": {"log10_of_the_rate_per_s": {"ωB97M-V": -12.9, "PBE0-D3(BJ)": -11.6, "r²SCAN-D4": -13.3, "ωB97M(2)": -14.8, "CCSD(T)": -14.5}, "spread_across_methods_in_powers_of_ten": 3.2, "in_ωB97M-V": {"set_by": "the products' parting", "ΔH_kJ_per_mol": 428, "log10_of_the_prefactor_of_exp(−ΔH/RT)_per_s": 20.3}}}, "species": [{"species": "Co(acac)(C4H6)", "name": "(acetylacetonato)(butadiene)cobalt", "formula": "C9H13CoO2", "spin": "triplet", "⟨S²⟩_in_ωB97M-V": 2.163, "spins_tried": ["singlet", "triplet"], "electronic_energies_of_other_low_spins_over_this_one_kJ_per_mol": {"singlet": {"ωB97M-V": 47.1, "PBE0-D3(BJ)": 52.2, "r²SCAN-D4": 17.1, "ωB97M(2)": -80.0}}, "starts_relaxed": {"by the learned potential": 98, "by DFT, until clearly higher": 6}, "in_PBE0-D3(BJ)": {"bonds_to_the_centre": [{"ligand": "acac", "count": 1, "binds": "by 2 of its 2 possible donor atoms", "distances_Å": {"Co–O": [1.887, 1.982]}, "sum_of_those_bonds'_orders": 0.6, "ligand's_intrinsic_charge_e": -0.65}, {"ligand": "C4H6", "count": 1, "binds": "by 4 of its 4 possible donor atoms", "distances_Å": {"Co–C": [2.07, 2.07, 2.146, 2.147]}, "sum_of_those_bonds'_orders": 1.28, "ligand's_intrinsic_charge_e": -0.46}], "angles_degrees": {"C4H6–Co–O": [116, 148], "O–Co–O": [97]}, "centre's_charge_e": {"intrinsic": 1.12, "Bader": 1.05}, "centre's_intrinsic_spin_population": 2.14, "dipole_moment_D": 1.42, "highest_filled_level_eV": -5.73, "orbital_gap_eV": 4.44, "zero_point_energy_kJ_per_mol": 526.6, "entropy_at_298_K_J_per_mol_K": 490, "strongest_harmonic_infrared_bands_[cm⁻¹,km/mol]": [[1449, 193], [1473, 64], [1506, 133], [1570, 427], [1647, 530]], "atoms_Å": "Co 0.000 0.000 0.000; C -1.548 3.715 -1.044; C -1.491 2.319 -0.499; O -0.356 1.753 -0.601; C -2.639 1.759 0.060; C -2.747 0.470 0.611; C -4.071 0.039 1.174; O -1.821 -0.382 0.685; H -1.269 3.698 -2.099; H -0.810 4.331 -0.527; H -2.533 4.164 -0.937; H -3.527 2.373 0.071; H -3.946 -0.202 2.232; H -4.842 0.799 1.067; H -4.391 -0.877 0.673; C 1.741 -0.246 1.231; C 1.043 -1.432 1.070; C 0.670 -1.947 -0.215; C 0.975 -1.301 -1.402; H 2.454 0.108 0.492; H 1.849 0.175 2.221; H 0.562 -1.880 1.931; H -0.064 -2.745 -0.223; H 1.869 -0.696 -1.515; H 0.525 -1.646 -2.323"}}, {"species": "Co(C4H6)", "name": "(butadiene)cobalt", "formula": "C4H6Co", "spin": "quartet", "⟨S²⟩_in_ωB97M-V": 3.776, "spins_tried": ["doublet", "quartet"], "electronic_energies_of_other_low_spins_over_this_one_kJ_per_mol": {"broken-symmetry doublet (a mixture of spins, with ⟨S²⟩ = 1.08 in ωB97M-V)": {"ωB97M-V": 21.6, "PBE0-D3(BJ)": 42.3, "r²SCAN-D4": 35.3, "ωB97M(2)": -17.1}}, "starts_relaxed": {"by the learned potential": 82, "by DFT, until clearly higher": 3}, "in_PBE0-D3(BJ)": {"bonds_to_the_centre": [{"ligand": "C4H6", "count": 1, "binds": "by 4 of its 4 possible donor atoms", "distances_Å": {"Co–C": [2.041, 2.041, 2.134, 2.135]}, "sum_of_those_bonds'_orders": 1.58, "ligand's_intrinsic_charge_e": -0.75}], "centre's_charge_e": {"intrinsic": 0.75, "Bader": 0.57}, "centre's_intrinsic_spin_population": 2.75, "dipole_moment_D": 1.15, "highest_filled_level_eV": -4.82, "orbital_gap_eV": 3.26, "zero_point_energy_kJ_per_mol": 225.8, "entropy_at_298_K_J_per_mol_K": 321, "strongest_harmonic_infrared_bands_[cm⁻¹,km/mol]": [[691, 93], [879, 35], [1194, 20], [1254, 37], [1504, 68]], "atoms_Å": "Co 0.000 0.000 0.000; C 0.589 -1.757 -0.855; C 1.672 -1.325 -0.037; C 2.135 -0.001 0.003; C 1.570 1.055 -0.768; H 0.197 -2.751 -0.683; H 0.529 -1.439 -1.895; H 1.978 -1.971 0.780; H 2.763 0.268 0.847; H 1.881 2.065 -0.537; H 1.339 0.901 -1.821"}}, {"species": "acac", "name": "the neutral radical of the acetylacetonato ligand", "formula": "C5H7O2", "smiles": "CC(=O)C=C(C)[O]", "spin": "doublet", "⟨S²⟩_in_ωB97M-V": 0.77}], "notes_on_the_results": {"doubts": ["In ωB97M-V, Co(acac)(C4H6) is a mixture of spins (⟨S²⟩ is 2.16, against 2.00 for a pure triplet), and its energy isn't corrected for that.", "The methods disagree on the spin of Co(acac)(C4H6): the singlet is lower in ωB97M(2). Every value is for the triplet.", "The methods disagree on the spin of Co(C4H6): the broken-symmetry doublet (a mixture of spins, with ⟨S²⟩ = 1.08 in ωB97M-V) is lower in ωB97M(2). Every value is for the quartet.", "CCSD(T) is unsure for Co(C4H6), whose T1 diagnostic is 0.067."]}, "run_times": ["search over shapes, conformers and spins, with the learned potential OrbMol-v2, 3 runs (11 to 25 atoms): 49 to 621 s each on 4 vCPUs (AMD EPYC, Intel Xeon).", "PBE0-D3(BJ) relaxations and vibrations, in the DFT code (25 atoms): 2,457 s on 16 vCPUs (AMD EPYC).", "single points in four functionals, with PBE0's charges and bond orders, in the DFT code, 3 runs (25 atoms): 505 to 1,061 s each on 16 vCPUs (AMD EPYC, Intel Xeon).", "PBE0-D3(BJ) relaxations and vibrations, in the DFT code, 2 runs (11 to 14 atoms): 62 to 358 s each on 4 vCPUs (AMD EPYC).", "single points in four functionals, with PBE0's charges and bond orders, in the DFT code, 5 runs (11 to 14 atoms): 60 to 443 s each on 4 vCPUs (AMD EPYC, Intel Xeon).", "CCSD(T) in a triple-zeta basis, and MP2 in a quadruple-zeta one, in the DFT code (25 atoms): 436 s on one H100.", "CCSD(T) in a triple-zeta basis, and MP2 in a quadruple-zeta one, in the DFT code, 2 runs (11 to 14 atoms): 330 to 1,410 s each on 16 vCPUs (AMD EPYC).", "PBE0-D3(BJ) single points of the two unrelaxed fragments, in the DFT code (11 atoms): 20 s on 8 vCPUs (AMD EPYC).", "ωB97M-V relaxation and vibrations, in the DFT code (25 atoms): 889 s on 16 vCPUs (Intel Xeon).", "ωB97M-V relaxation and vibrations, in the DFT code, 2 runs (11 to 14 atoms): 146 to 901 s each on 8 vCPUs (AMD EPYC, Intel Xeon)."]}